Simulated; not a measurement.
{"formula": "Sr2Ca5Sn3N2", "space_group": "Cmmm", "property": "electric field gradients and quadrupole couplings", "method": {"name": "r²SCAN", "program": "dft", "known_error": "In our tests on 74 crystals, 83 quadrupole couplings of various elements lay typically 10% from the measured ones, and within 25% four times in five, though small ones can be far off."}, "notes": ["The gradients are for atoms at rest. Vzz is the tensor's principal value of largest size. A coupling is the size of eQVzz/h, for the isotope's tabulated quadrupole moment Q (Stone, IAEA, INDC(NDS)-0833, 2021). A site's number counts its element's sites in the structure's order.", "Spin–orbit coupling is left out, which can move the gradients at and beside Sn. In our tests it moved some heavy elements' by next to nothing, and Bi's in Bi₂Se₃ by over half."], "caution": "Some of these results are doubtful; see the notes after them.", "structure": {"cell": {"a": 5.13, "b": 24.237, "c": 4.954}, "sites": [["Sr", "4i", 0, 0.401, 0], ["Ca", "2a", 0, 0, 0], ["Ca", "4i", 0, 0.1981, 0], ["Ca", "4j", 0, 0.0947, 0.5], ["Sn", "2c", 0.5, 0, 0.5], ["Sn", "4j", 0, 0.2891, 0.5], ["N", "4i", 0, 0.1041, 0]], "relaxed_in": "r²SCAN", "starting_structure": "a calculated one from the Open Quantum Materials Database"}, "values": {"sites": {"Sr": {"Vzz_1e21_V_per_m2": -16.8, "asymmetry": 0.01, "isotope": "87Sr", "quadrupole_coupling_size_MHz": 124, "highest_NQR_line_MHz": 20.6}, "Ca1": {"Vzz_1e21_V_per_m2": -6.61, "asymmetry": 0.05, "isotope": "43Ca", "quadrupole_coupling_size_MHz": 6.52, "highest_NQR_line_MHz": 1.4}, "Ca2": {"Vzz_1e21_V_per_m2": -5.94, "asymmetry": 0.29, "isotope": "43Ca", "quadrupole_coupling_size_MHz": 5.86, "highest_NQR_line_MHz": 1.25}, "Ca3": {"Vzz_1e21_V_per_m2": -8.02, "asymmetry": 0.1, "isotope": "43Ca", "quadrupole_coupling_size_MHz": 7.92, "highest_NQR_line_MHz": 1.69}, "Sn1": {"Vzz_1e21_V_per_m2": -3.53, "asymmetry": 0.87}, "Sn2": {"Vzz_1e21_V_per_m2": -23.9, "asymmetry": 0.73}, "N": {"Vzz_1e21_V_per_m2": 1.38, "asymmetry": 0.47, "Vzz_axis": "along c (towards a neighbouring Ca)", "isotope": "14N", "quadrupole_coupling_size_MHz": 0.683, "highest_NQR_line_MHz": 0.593}}}, "ground_state": {"method": "r²SCAN", "program": "dft", "energy_above_hull_meV_per_atom": 26, "magnetic_order": "none"}, "notes_on_the_results": {"notes": ["By Löwdin's projections, N's p orbital along the axis of Vzz holds 1.41 electrons, and the two across it 1.45 each on average. These counts move charge from anions to cations, so they compare only between sites with like neighbours, and to about 0.03 electron. In our tests an imbalance of under 0.2 electron followed the gradient poorly.", "At Sr, Ca1, Ca2, Ca3, Sn1 and Sn2, a coarser mesh of k-points may change the gradient by up to a quarter, or by 0.04 × 10²¹ V/m² where it is small.", "Where the asymmetry is near 1, Vzz's sign and axis say little."]}, "run_times": {"this_property": ["r²SCAN single point with electric field gradients, 2 runs (12 atoms): 8 s (280 k-points) and 18 s (640 k-points) on 16 vCPUs (AMD EPYC).", "r²SCAN single point (12 atoms, 280 k-points): 18 s on 16 vCPUs (Intel Xeon).", "Together these used 12 vCPU-minutes."]}}